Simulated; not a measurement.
{"formula": "BaRh2Ga3", "space_group": "Cmcm", "property": "optical response and colour of a metal", "method": {"name": "r²SCAN", "program": "dft", "known_error": "In our tests on 21 metals, its reflectance near 633 nm missed the measured one by 4 percentage points in the median, but by 19 to 28 in copper, TiN and AuAl₂, and in an earlier test by 38 in VN."}, "notes": ["The spectrum is that of independent particles, without local fields or spin–orbit coupling. The free electrons' damping isn't calculated, but taken as 0.1 eV. The transitions between bands are smeared by 0.1 eV, and their lifetimes, which would smooth peaks and dips, are left out.", "A reflectance is a flat surface's at normal incidence, and the colour is that of its mirror reflection in daylight. They and ε are means over polarisations. The film is free-standing and has that mean ε, and the sunlight is AM1.5G. The sphere is far smaller than the wavelength, and a value for a range is a mean over photon energy.", "The lowest plasmon is taken as the first energy at which ε₁ rises through zero with an ε₂ under 2, or under 5 if that zero is sharp. The strongest peak of energy loss can lie far higher. Over 8 eV ε₁ often grazes zero, so the plasmon can be many eV wide, and another zero could have counted. Its energy hasn't been tested against measurement."], "values": {"unscreened_plasma_energy_of_free_electrons_eV": 3.34, "polarisation_of_plasmon_and_onset": "none, as they are those of the mean ε", "lowest_plasmon_eV": 12.18, "interband_onset_eV": null, "reflectance_percent": {"450 nm": 48, "550 nm": 53, "633 nm": 57, "650 nm": 57}, "permittivity_at_633_nm": {"ε1": -5.5, "ε2": 15}, "interband_ε2": {"0.5 eV": 57, "0.75 eV": 58, "1 eV": 39, "1.25 eV": 26, "1.5 eV": 21, "2 eV": 14, "3 eV": 7.3, "5 eV": 6.1}, "plasmonic_quality_−ε1/ε2_at_633_nm": 0.37, "colour_CIELAB": {"L*": 78, "a*": 0, "b*": 6, "C*": 6}, "sunlight_absorbed_by_an_opaque_piece_percent": 42, "daylight_through_a_10_nm_film_percent": 33, "width_of_hyperbolic_range_eV": 0.0, "absorption_of_a_small_sphere_in_water_um2_per_um3": {"400 to 700 nm": 23, "700 to 1350 nm": 5.7}, "mean_interband_ε2_from_800_to_2500_nm": 39}, "structure": {"cell": {"a": 10.67, "b": 7.692, "c": 5.684}, "sites": [["Ba", "4c", 0, 0.151, 0.25], ["Rh", "8e", 0.3091, 0, 0], ["Ga", "4c", 0, 0.5787, 0.25], ["Ga", "8g", 0.1998, 0.7805, 0.25]], "relaxed_in": "r²SCAN", "starting_structure": "a calculated one from the Open Quantum Materials Database"}, "ground_state": {"method": "r²SCAN", "program": "dft", "energy_above_hull_meV_per_atom": 0, "magnetic_order": "none"}, "notes_on_the_results": {"notes": ["The free electrons' plasma energy is 3.34 eV (3.3 along a, 3.3 along b and 3.4 along c). The mean ε₁ first rises through zero at 3.08 eV, but with an ε₂ of 7.5 that is too damped to count as a plasmon. The lowest zero that is sharp, or has little loss, is the plasmon at 12.18 eV.", "The mean ε₂ of the transitions between bands is already over 1 at 0.3 eV, the lowest energy that is looked at, so no onset is given. A clear window, in which it stays under 1 just above the plasmon, is looked for only where the plasmon lies under 5 eV.", "At 633 nm, by axis, ε is −3.5 + 12i along a, −14 + 18i along b and 1.3 + 15i along c. Depending on the polarisation, it reflects 52% along a, 70% along b and 47% along c, a contrast of 24 points by the unrounded values.", "The absorption of a small sphere of it in water has no strong, clear peak between 0.5 and 5 eV, but rises to 63 μm² per μm³ by 5 eV. The sphere's plasmon needs ε₁ near −3.5 and a small ε₂.", "From 1.16 eV to 2.42 eV, ε₁ is negative for one polarisation and positive for another, and that is the widest of several such stretches. But to count as hyperbolic it has to be larger in size than ε₂ in both, and no such range is 0.05 eV wide. Within that stretch it comes nearest at 1.48 eV, where ε is −12 + 18i along a, −15 + 33i along b and 7.4 + 15i along c."]}, "run_times": {"this_property": ["r²SCAN single point with independent-particle optics (12 atoms, 240 k-points, 60-point k-mesh for the optics, 182 bands, k·p interpolation between the k-points): 2.1 min on 4 vCPUs (AMD EPYC)."]}}